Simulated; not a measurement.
{"formula": "Zr2Fe2In", "space_group": "Cmmm", "property": "plasma frequency and Fermi velocity", "method": {"name": "r²SCAN", "program": "The DFT code and BoltzTraP2 26.3.1", "known_error": "In our tests on 28 metals, its plasma frequencies missed the measured ones by 13% in the median and were mostly too high, most of all in the magnets Fe and FeSn, at 1.7 and 2.6 times the measured."}, "notes": ["BoltzTraP2 interpolated the bands from 1352 irreducible k-points. The sums over the Fermi surface are at 300 K, without spin–orbit coupling. The plasma frequency is Drude's, unscreened. All electrons are taken to have one mean free path λ, which isn't calculated. Correlations that make electrons heavier are left out.", "These are the figures of the magnetic order that is given, and can change much with that order.", "The remaining notes are on the crystal's structure and ground state.", "r²SCAN puts the magnetic metals Cr, Fe and Co too low in energy beside many of their compounds, so one that has been made can seem unstable, most of all where that element is among its competing phases.", "r²SCAN can give a metal moments that are too large, or that the real one lacks, and can choose the wrong order."], "caution": "The crystal's structure or ground state is in some doubt; see the notes after the results.", "values": {"plasma_frequency_eV": 3.28, "rms_fermi_velocity_1e5_m_per_s": 3.66, "resistivity_times_mean_free_path_1e-16_ohm_m2": 18.2, "lowest_plasma_frequency_eV": 1.84, "highest_plasma_frequency_eV": 4.14, "resistivity_times_mean_free_path_along_best_axis_1e-16_ohm_m2": 11.8, "resistivity_times_mean_free_path_along_worst_axis_1e-16_ohm_m2": 49.7}, "structure": {"cell": {"a": 3.695, "b": 14.007, "c": 3.526}, "sites": [["Zr", "4i", 0, 0.1361, 0], ["Fe", "4j", 0, 0.301, 0.5], ["In", "2c", 0.5, 0, 0.5]], "relaxed_in": "r²SCAN", "starting_structure": "a calculated one from the Alexandria database"}, "ground_state": {"method": "r²SCAN", "program": "dft", "energy_above_hull_meV_per_atom": 128, "magnetic_order": "antiferromagnetic", "kind_of_order_is_decided_in_this_method": false}, "notes_on_the_results": {"notes": ["The plasma frequency is 4.14 eV along a, 3.42 along c and 1.84 along b, with a root mean square of 3.28. On their own k-mesh, these sums have 0.56 states per eV and atom at the Fermi level.", "The resistivity times λ is 11.8 × 10⁻¹⁶ Ω m² along a, 16.6 along c and 49.7 along b, with a harmonic mean of 18.2.", "The remaining notes are on the crystal's structure and ground state.", "Another structure of this formula, one built by analogy with a form of Zr₂Ni₂In, in space group P4/mbm, lies 8 meV per atom below the crystal.", "The magnetic order is undecided, since the lowest states are too close to rank with confidence."]}, "run_times": {"this_property": ["r²SCAN single point with band energies, 9 runs (10 atoms, 504 k-points, spin-polarised): from 21 s (bands at 96 k-points) to 60 s (bands at 537 k-points) on 16 vCPUs, summing to 5.2 min.", "BoltzTraP2, band interpolation and Boltzmann transport, 4 runs (10 atoms, 20 bands): from 4 s (96 irreducible k-points) to 15 s (1,352 irreducible k-points) on 4 vCPUs (AMD EPYC), summing to 30 s.", "Together these used 85 vCPU-minutes."]}}